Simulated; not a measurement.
{"formula": "Mg2WMoO6", "space_group": "P2_1/c", "property": "Bader charges", "method": {"name": "r²SCAN+U (U = 3 eV on W and 2.7 eV on Mo), with Bader's analysis of the density", "program": "our DFT code", "known_error": "In our tests on over 100 crystals, our DFT code's and VASP's mean charges of an element differed by 0.01 e in the median, and by about 0.3 e at most, in perchlorates, where our DFT code's match a calculation with all the electrons."}, "notes": ["Sites are numbered by element in the order of the structure's list, and are given only where an element's atoms differ by 0.05 e or more.", "A Bader charge is not an oxidation state: in a salt it's usually smaller, and in an alloy it also counts how the atoms share the space.", "Our own script averages the atoms' charges, and gives any maximum of the density on a bond between two like atoms of a non-metal or metalloid to those atoms.", "The values leave out spin–orbit coupling.", "The remaining notes are on the crystal's structure and ground state.", "The gap in r²SCAN+U may be too narrow, but a U on Mo or W can also open a gap in a crystal that is really a metal.", "The magnetic orders were compared without spin–orbit coupling, which is strong on W, and can change which is lowest.", "r²SCAN+U can choose the wrong magnetic order, or give one to a crystal that really has none."], "caution": "The crystal's structure or ground state is in some doubt; see the notes after the results.", "values": {"mean_charges_e": {"Mg": 1.76, "W": 2.86, "Mo": 1.98, "O": -1.39}, "charges_of_unlike_sites_e": {"O1": -1.38, "O2": -1.36, "O3": -1.44}, "mean_basin_volumes_Å3": {"Mg": 5.0, "W": 9.6, "Mo": 12.3, "O": 12.7}}, "structure": {"cell": {"a": 5.242, "b": 5.377, "c": 9.264, "beta": 124.12}, "sites": [["Mg", "4e", 0.2685, 0.0354, 0.7583], ["W", "2a", 0, 0, 0], ["Mo", "2d", 0.5, 0, 0.5], ["O", "4e", 0.081, 0.1844, 0.4189], ["O", "4e", 0.2612, 0.6618, 0.4444], ["O", "4e", 0.3674, 0.098, 0.2407]], "relaxed_in": "r²SCAN+U (U = 3 eV on W and 2.7 eV on Mo)", "starting_structure": "a calculated one from the Alexandria database"}, "ground_state": {"method": "r²SCAN+U", "program": "our DFT code", "energy_above_hull_meV_per_atom": 83, "magnetic_order": "ferromagnetic"}, "notes_on_the_results": {"notes": ["The remaining notes are on the crystal's structure and ground state.", "Another structure of this formula, one from the Materials Project in space group P1, lies 24 meV per atom below the crystal.", "The lowest calculated mixture of competing phases rests on the fitted energy of W, with which that metal's compounds are usually off by 0.1 eV for each of its atoms, and seldom by over 0.3. Alloys and other metal-rich compounds of W are left out in r²SCAN+U, and one of them might lower the mixture."]}, "run_times": {"this_property": ["Our DFT code, r²SCAN+U single point with Bader charges (20 atoms, 200 k-points, spin-polarised): 44 s on 16 vCPUs (AMD EPYC)."]}}